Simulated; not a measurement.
{"formula": "Ho2O3", "space_group": "P-3m1", "property": "relaxed structure and formation energy", "method": {"name": "r²SCAN", "program": "our DFT code", "known_error": "On compounds of trivalent lanthanides with 4f in the core in our tests, it missed measured volumes by 1.5% and five formation enthalpies by 0.1 eV per atom on average. Its competing phases and elements may have used any of our builds. Put on one zero, their energies agreed within 0.13 meV per atom in nine of ten, but about one magnetic run in fifty ended in another state."}, "notes": ["A learned potential took the relaxation's first steps, and DFT finished it. No distortion of lower symmetry was looked for, except any that an order of spins or orbitals brings, so the crystal may be unstable against one.", "The hull is built from a list of measured and predicted phases of these elements, in the same method. Most of those were relaxed by a learned potential and then loosely by DFT, which in a few left the potential's cell as it was.", "A label such as O1 counts that element's sites, in the structure's order.", "The relaxed crystal is itself among the listed phases, one from the Materials Project.", "Ho is calculated as trivalent, with its 4f electrons held in the core, so their moment and levels are left out. Its PAW file is pslibrary's, regenerated with an added f projector that was set by agreement with VASP.", "Holding 4f in the core leaves false steps in formation energy from one lanthanide to the next. In our tests against measurement, and relative to La₂O₃, the sesquioxides in plain r²SCAN are bound too weakly by 0.4 eV for each Pr, 0.25 for Nd and 0.1 for Sm, and too strongly by up to 0.1 for Tb to Er and 0.2 for Tm. Gd's and Lu's, with 4f in the valence, are 0.15 and 0.2 too weak on that scale. The steps are smaller in alloys. The energy above the hull mostly cancels these steps. A frozen 4f shell overstates the lanthanides' contraction. In our r²SCAN tests against measured cells, insulators' volumes were typically 2% too large with Pr or Nd and 1 to 2% too small with Dy to Tm, against 0.5% too large with Y, La or Lu.", "The gap in r²SCAN is usually too narrow, but the 4f levels that are left out, above all Pr's and Tb's, can really lie inside a wide gap, and make the real one narrower still."], "values": {"formation_energy_eV_per_atom": -3.894, "energy_above_hull_meV_per_atom": 52, "band_gap_eV": 4.79, "gap_is_direct": false, "least_direct_gap_eV": 5.09, "density_g_per_cm3": 9.51, "volume_Å3_per_atom": 13.19, "magnetic_order_without_4f_moments": "none", "dimensions_of_bonding": 3, "is_polar": false, "nearest_neighbours_Å": {"Ho–O": 2.18}, "neighbours": {"Ho": "7 O (3 at 2.18, 1 at 2.29 and 3 at 2.54 Å)", "O1": "6 Ho at 2.54 Å", "O2": "4 Ho (3 at 2.18 and 1 at 2.29 Å)"}, "shortest_distances_of_other_pairs_Å": {"Ho–Ho": 3.56}, "lowest_mixture_of_other_formulas": [{"formula": "Ho7O12", "space_group": "R-3", "share_of_atoms": 0.76, "formation_energy_eV_per_atom": -3.499, "structure_is_by_analogy": true}, {"formula": "HoO", "space_group": "P6_3/mmc", "share_of_atoms": 0.24, "formation_energy_eV_per_atom": -3.047, "structure_is_from": "the Materials Project"}], "energy_above_that_mixture_meV_per_atom": -504}, "measured": ["Measured on Ho2O3 (Ia-3): band gap 5.3 eV.", "Measured on Ho2O3 (cubic, Ia-3): density 8.36 g/cm³.", "Measured on Ho2O3 (Ia-3): density 8.41 g/cm³.", "Measured on Ho2O3 (Mn2O3 type, Ia-3): density 8.414 g/cm³ (298 K, X-ray).", "Measured on Ho2O3 (Ia-3): formation enthalpy -1881 kJ/mol (powder, 298 K, combustion calorimetry).", "Measured on Ho2O3 (C-type, Ia-3): formation enthalpy -1880.7 kJ/mol (298 K).", "Measured on Ho2O3 (body-centred cubic, Ia-3): formation enthalpy -449.5 kcal/mol, or -3.898 eV/atom (298.15 K).", "Measured on Ho2O3 (Ia-3): volume 14.91 Å³/atom (diffraction).", "Measured on Ho2O3 (Ia-3): volume 14.80 Å³/atom (diffraction)."], "structure": {"cell": {"a": 3.63, "c": 5.781}, "sites": [["Ho", "2d", "1/3", "2/3", 0.2493], ["O", "1a", 0, 0, 0], ["O", "2d", "1/3", "2/3", 0.646]], "relaxed_in": "r²SCAN", "before_relaxation": {"source": "a calculated one from the Open Quantum Materials Database", "space_group": "P-3m1", "cell": {"a": 3.631, "c": 5.792}, "sites": [["Ho", "2d", "1/3", "2/3", 0.2487], ["O", "1a", 0, 0, 0], ["O", "2d", "1/3", "2/3", 0.6456]]}}, "notes_on_the_results": {"notes": ["Through its 7 O, Ho shares edges with 12 Ho, and corners with 3 Ho.", "The formation energy is relative to hcp Ho (taken without spin, though weak 5d moments would lower that metal by about 20 meV per atom in r²SCAN with 4f frozen) and O₂ molecules.", "The crystal lies 52 meV per atom above another structure of this formula, a measured one (COD 2101512) in space group Ia-3. That structure has a formation energy of −3.946 eV per atom and 14.6 Å³ per atom, and is listed with 40 atoms in its primitive cell. On its own mesh of k-points, that structure's gap is 4.5 eV in r²SCAN.", "No moments survive from a start with parallel spins.", "The band gap is indirect, from Γ to K. The least direct gap lies at Γ."]}, "run_times": {"relaxation_and_ground_state": ["The learned potential PET-OMat, first guess at the structure, which DFT may not use (5 atoms): 9 s on 4 vCPUs (AMD EPYC).", "Our DFT code, r²SCAN single point, 2 runs (5 atoms): 7 s (196 k-points, spin-polarised) and 8 s (700 k-points) on 4 vCPUs (AMD EPYC).", "Our DFT code, r²SCAN relaxation (5 atoms, 196 k-points, 5 steps): 8 s on 4 vCPUs (AMD EPYC).", "Our DFT code, r²SCAN single point with band energies, 2 runs (5 atoms, 196 k-points): 4 s (bands at 7 k-points) and 6 s (bands at 118 k-points) on 4 vCPUs (AMD EPYC).", "Together these used 2.8 vCPU-minutes."]}}